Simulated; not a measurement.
{"formula": "Mg2GaVO6", "space_group": "R3", "property": "band gap", "method": {"name": "HSE06, without phonons or spin–orbit coupling, but for the values that name the coupling", "program": "dft", "known_error": "In our tests on 25 oxides of early transition metals to which it gave 2 to 4 eV, HSE06 missed the measured gap, mostly an edge of absorption, by 0.4 eV on average, and was usually too wide."}, "notes": ["HSE06's band edges were sought on its k-mesh, at points where the ground state's bands lie at or near their edges, and where its own levels pointed to a narrower gap. So a place that symmetry doesn't fix is usually taken from those bands, and is only rough.", "Coordinates of k are in the reciprocal axes of the conventional cell."], "structure": {"cell": {"a": 5.047, "c": 13.56}, "sites": [["Mg", "3a", 0, 0, 0], ["Mg", "3a", 0, 0, 0.4943], ["Ga", "3a", 0, 0, 0.7234], ["V", "3a", 0, 0, 0.21], ["O", "9b", 0.0047, 0.3748, 0.9326], ["O", "9b", 0.0438, 0.682, 0.77]], "relaxed_in": "r²SCAN", "starting_structure": "a calculated one from the Alexandria database"}, "values": {"band_gap_eV": 3.64, "gap_type": "indirect, but nearly direct", "valence_top_at": "near k = (0, 0, 0.88)", "conduction_bottom_at": "zone-boundary point k = (0, 0, 1.5)", "least_direct_gap_eV": 3.66, "least_direct_gap_at": "near k = (0, 0, 1.35)", "band_gap_with_spin_orbit_eV": 3.63}, "ground_state": {"method": "r²SCAN", "program": "dft", "energy_above_hull_meV_per_atom": 101, "band_gap_eV": 2.49, "magnetic_order": "none"}, "notes_on_the_results": {"notes": ["At their nearest, the two edges' k-points lie 0.29 Å⁻¹ apart.", "The gap with spin–orbit coupling is HSE06's, less the 0.01 eV that the coupling takes from the gap in r²SCAN on this structure."]}, "run_times": {"this_property": ["HSE06 single point with band energies (10 atoms, 98 k-points, bands at 5 k-points): 19 s on 16 vCPUs (AMD EPYC).", "r²SCAN+SOC single point with band energies (10 atoms, 98 k-points, with a search for the band edges over many further k-points): 15 s on 16 vCPUs (AMD EPYC).", "Together these used 9.1 vCPU-minutes.", "Of these, the runs added for a study of the band edges with spin–orbit coupling (methods run: r²SCAN+SOC) used 4.0 vCPU-minutes.", "A calculation may also rest on runs that weren't added for it."]}}